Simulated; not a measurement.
{"formula": "YAgGe", "space_group": "F-43m", "property": "lattice thermal conductivity", "of": {"temperature_K": 600}, "method": {"name": "the phonons' Boltzmann equation with three-phonon, four-phonon and isotope scattering but none by electrons, and wave-like tunnelling between branches, on forces from r²SCAN", "program": "The DFT code, phono3py 4.13 and FourPhonon 1.3, with our own scripts for the force constants", "known_error": "In our test of r²SCAN near 300 K on 44 crystals that are bonded in three dimensions, it lay typically 13% above single crystals' measured values and 50% above polycrystals', and one in ten was off by a factor of 2. None of those was a metal or a magnet, or held hydrogen."}, "notes": ["The crystal is taken as perfectly ordered, and any mixing of its elements on one kind of site, as in a solid solution, would usually lower the conductivity, and greatly if their masses differ widely.", "The conductivity is a mean over directions, for the perfect lattice as it is at 0 K, whether or not that survives to this temperature.", "The force constants were fitted to the forces in 78 randomly displaced supercells, without the long-range forces of Born charges, which need a gap.", "In r²SCAN the crystal has no gap, or one of under 0.1 eV. Heat that electrons carry, which is most of a good metal's, is left out, and so is their scattering of phonons. In our test, InAs, InSb and black phosphorus, whose calculated gaps are under 0.1 eV, came within 13% of their measured conductivities. Cu, TiC and θ-TaN came within 15% of the lattice's part in published calculations that have that scattering, but W was 4 times as high. Al was about 2 to 3.5 times as high as published even without it. TiN, HfN, TaC and NbC, which were checked for their high values, were 4 to 9 times as high as published lattice parts.", "The strongest bonds set the cubic forces' share, which says little of a loosely held atom.", "The carriers' medians are weighted by the heat that each mode carries, and that of the free path needn't be the product of the other two. These medians follow whichever modes still carry the heat, so more scattering can raise them.", "Branches are counted from the lowest at each wavevector.", "The phonons' mesh has 4,913 wavevectors, and a listed mode's share of the heat is that of all its equivalent wavevectors together. The modes nearest Γ also stand for the longer waves that the mesh misses, so their shares, and those of the lowest frequencies, depend on the mesh. The four-phonon rates are sampled at random, so the lifetime and share of a mode that is scattered mostly that way can be far off.", "Tunnelling between branches is in the conductivity, and is left out of the shares of the heat and of the medians.", "The heat capacity and the diffusivity too are the vibrations' alone.", "The supercells' electrons are smeared by 0.2 eV, which weakens any anomaly that comes from the Fermi surface.", "Wavevectors q are in the reciprocal axes of the conventional cell."], "caution": "The crystal's structure or ground state is in some doubt; see the notes after the results.", "structure": {"cell": {"a": 6.483}, "sites": [["Y", "4a", 0, 0, 0], ["Ag", "4c", 0.25, 0.25, 0.25], ["Ge", "4b", 0.5, 0.5, 0.5]], "relaxed_in": "r²SCAN", "starting_structure": "a guess, made by putting other elements into a known structure and scaling its cell"}, "values": {"conductivity_W_per_m_K": 1.9, "isotopically_pure_conductivity_W_per_m_K": 1.9, "conductivity_in_100_nm_grains_W_per_m_K": 1.2, "frequency_below_which_heat_is_carried_in_100_nm_grains_cm-1": {"50%": 45, "90%": 139}, "percent_of_heat_by_the_lowest_three_branches_in_100_nm_grains": 88, "lattice_thermal_diffusivity_mm2_per_s": 1.1, "isochoric_heat_capacity_MJ_per_m3_K": 1.81, "heat_carriers": {"median_free_path_nm": 38, "median_speed_km_per_s": 2.3, "median_lifetime_ps": 13, "percent_of_heat_capacity_that_carries_half_the_heat": 0.49}, "frequency_below_which_heat_is_carried_cm-1": {"50%": 32, "90%": 99}, "percent_of_heat_by_frequency_cm-1": {"0 to 20": 10, "20 to 40": 49, "40 to 60": 19, "60 to 80": 8, "80 to 100": 5, "100 to 120": 2, "120 to 140": 2, "140 to 160": 4, "over 160": 2}, "percent_of_heat_by_branch": {"1": 22, "2": 24, "3": 47, "4": 1, "5": 1, "6": 3, "7 to 9": 2}, "modes_that_carry_the_most_heat": [{"branch": 3, "at": "q = (1/17, 1/17, 1/17)", "equivalent_wavevectors": 8, "frequency_cm-1": 23, "speed_km_per_s": 4.4, "lifetime_ps": 69, "percent_of_heat": 13.3}, {"branch": 3, "at": "q = (2/17, 0, 0)", "equivalent_wavevectors": 6, "frequency_cm-1": 25, "speed_km_per_s": 4.0, "lifetime_ps": 71, "percent_of_heat": 7.9}, {"branch": 3, "at": "q = (3/17, 1/17, 1/17)", "equivalent_wavevectors": 24, "frequency_cm-1": 42, "speed_km_per_s": 4.1, "lifetime_ps": 11, "percent_of_heat": 4.0}, {"branch": 3, "at": "q = (2/17, 2/17, 0)", "equivalent_wavevectors": 12, "frequency_cm-1": 37, "speed_km_per_s": 4.2, "lifetime_ps": 18, "percent_of_heat": 3.6}, {"branch": 2, "at": "q = (3/17, 1/17, 1/17)", "equivalent_wavevectors": 24, "frequency_cm-1": 23, "speed_km_per_s": 2.1, "lifetime_ps": 33, "percent_of_heat": 3.1}, {"branch": 1, "at": "q = (3/17, 1/17, 1/17)", "equivalent_wavevectors": 24, "frequency_cm-1": 21, "speed_km_per_s": 2.1, "lifetime_ps": 32, "percent_of_heat": 3.0}, {"branch": 2, "at": "q = (2/17, 2/17, 0)", "equivalent_wavevectors": 12, "frequency_cm-1": 20, "speed_km_per_s": 2.3, "lifetime_ps": 40, "percent_of_heat": 2.4}, {"branch": 2, "at": "q = (2/17, 0, 0)", "equivalent_wavevectors": 6, "frequency_cm-1": 14, "speed_km_per_s": 2.3, "lifetime_ps": 60, "percent_of_heat": 2.2}], "heat_capacity_weighted_anharmonic_linewidth_percent_of_frequency": 3.4, "cubic_forces_at_classical_thermal_displacements_percent_of_harmonic": 23, "four_phonon_percent_of_heat_carrying_phonons_scattering": 20, "tunnelling_percent_of_conductivity": 5}, "ground_state": {"method": "r²SCAN", "program": "dft", "energy_above_hull_meV_per_atom": 209, "magnetic_order": "none"}, "notes_on_the_results": {"notes": ["The conductivity would be 27% higher without four-phonon scattering, and 1% lower in the relaxation-time approximation.", "Our own correction for the longest sound waves, which phono3py's mesh samples poorly, gives 14% of the conductivity.", "The grains' walls are taken to scatter every phonon. The conductivity in grains includes 0.08 W/(m K) of tunnelling, which was calculated again with the walls' scattering added to the modes' widths.", "Tunnelling isn't calculated again for the mean values without four-phonon scattering and with one isotope of each element, but is held at 0.09 W/(m K).", "By the fitted force constants, the lowest optical mode at Γ is 149 cm⁻¹, with 73% of its kinetic energy on Ge and 19% on Ag; and the lowest mode of the waves that double the cell, at L, is 55 cm⁻¹, moving the atoms mostly across the wavevector, with 55% of its kinetic energy on Ag and 37% on Y. A mode can be low because its atoms are heavy, so these shares needn't show which atom is held most loosely.", "A separate calculation of its harmonic spectrum, by frozen waves, found no imaginary mode at its own wavevectors.", "The remaining notes are on the crystal's structure and ground state.", "The crystal lies 209 meV per atom above another structure of this formula, one from the Materials Project in space group P-62m.", "The ground state's bands, in r²SCAN, touch or overlap only slightly, and that functional can close a real gap."]}, "run_times": {"this_property": ["Drawing of randomly displaced supercells: 1 s on 4 vCPUs (AMD EPYC).", "r²SCAN single point, 76 runs: from 10 s (18 atoms, 48 k-points) to 1.8 min (30 atoms, 80 k-points) on 16 vCPUs, summing to 23 min.", "r²SCAN single point, 6 runs (18 atoms, 36 k-points): 27 to 42 s each on 4 vCPUs, summing to 3.6 min.", "phono3py and FourPhonon, phonon Boltzmann transport with three-phonon scattering and randomly sampled four-phonon processes, after a fit of force constants to given forces (3 atoms, 4,913 three-phonon q-points): 1.7 min on 16 vCPUs (AMD EPYC).", "Together these used 6.9 vCPU-hours."]}}